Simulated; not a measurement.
{"formula": "La2Rh4AgSb3", "space_group": "P-4m2", "property": "Mössbauer parameters", "of": {"nucleus": "121Sb"}, "method": {"name": "r²SCAN", "program": "dft", "known_error": "In our tests its isomer shifts missed 16 measured ones by 0.5 mm/s on average, and its quadrupole couplings missed 83 measured ones of various elements, three of them Sb's, by 10% in the median."}, "notes": ["The parameters are for atoms at rest. Velocities are for the γ ray of 37.13 keV. The coupling is eQVzz, for the ground level's tabulated quadrupole moment Q of −543 mb (Stone, IAEA, INDC(NDS)-0833, 2021). A site's number counts its element's sites in the structure's order.", "The isomer shift is against InSb, from the density at the nucleus by a straight line that is fitted to the measured shifts of 16 sites. In our tests that line put InSb itself at +0.47 mm/s, and not at zero. How well it ranks similar crystals hasn't been tested.", "Spin–orbit coupling is left out, which can move the gradients at and beside Sb. In our tests it moved some heavy elements' by next to nothing, and Bi's in Bi₂Se₃ by over half."], "structure": {"cell": {"a": 4.395, "c": 11.006}, "sites": [["La", "2g", 0, 0.5, 0.2596], ["Rh", "1a", 0, 0, 0], ["Rh", "1b", 0.5, 0.5, 0], ["Rh", "2g", 0, 0.5, 0.6382], ["Ag", "1c", 0.5, 0.5, 0.5], ["Sb", "1d", 0, 0, 0.5], ["Sb", "2g", 0, 0.5, 0.8684]], "relaxed_in": "r²SCAN", "starting_structure": "a calculated one from the Alexandria database"}, "values": {"sites": {"Sb1": {"isomer_shift_mm_per_s": 1.64, "quadrupole_coupling_mm_per_s": 0.93, "Vzz_1e21_V_per_m2": -2.13, "asymmetry": 0, "Vzz_axis": "along c"}, "Sb2": {"isomer_shift_mm_per_s": 2.16, "quadrupole_coupling_mm_per_s": 3.52, "Vzz_1e21_V_per_m2": -8.03, "asymmetry": 0.35, "Vzz_axis": "along c (towards a neighbouring Rh)"}}, "mean_isomer_shift_mm_per_s": 1.99}, "ground_state": {"method": "r²SCAN", "program": "dft", "energy_above_hull_meV_per_atom": 0, "magnetic_order": "none"}, "notes_on_the_results": {"notes": ["By Löwdin's projections, Sb1's valence shell holds 1.54 s and 3.62 p electrons, of which the p orbital along the axis of Vzz holds 1.17 electrons, and the two across it 1.22 each on average; Sb2's valence shell holds 1.49 s and 3.42 p electrons, of which the p orbital along the axis of Vzz holds 1.15 electrons, and the two across it 1.13 each on average. These counts move charge from anions to cations, so they compare only between sites with like neighbours, and to about 0.03 electron. In our tests an imbalance of under 0.2 electron followed the gradient poorly. In a few test crystals an s electron was worth about −19 mm/s of shift, and a p electron +1."]}, "run_times": {"this_property": ["r²SCAN single point with electric field gradients (10 atoms, 1,960 k-points): 36 s on 16 vCPUs (AMD EPYC).", "r²SCAN single point with electric field gradients (10 atoms, 800 k-points): 61 s on 4 vCPUs (AMD EPYC).", "r²SCAN single point (10 atoms, 384 k-points): 51 s on 4 vCPUs (AMD EPYC).", "Together these used 17 vCPU-minutes."]}}